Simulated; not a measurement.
{"material": "amorphous Ga₀.₈Si₀.₂O₁.₆ on GaN", "family": "amorphous insulators on GaN and silicon carbide", "design": {"channel": "GaN", "host": "Ga", "guest": "Si", "share": 0.2, "nitrogen": 0}, "what": "one periodic stack of amorphous Ga₀.₈Si₀.₂O₁.₆ and GaN(0001), with two interfaces", "formula": "Ga160H18N120O89Si10", "method": "Quenched from the melt with the learned potential PET-MAD, and partly relaxed in r²SCAN with the channel's inner planes held. The barriers use this stack's line-up, HSE06 edges for the channel, and dielectric-dependent PBE0 edges for the vibrating glass. The channel is two mirrored halves, whose backs are capped with hydrogen and face each other across a gap.", "check_against_measurements": {"summary": "Barriers for holes were compared with 18 photoemission values from three groups, mostly of simple oxides on GaN. A change of insulator within one group's values was 0.63 eV off, against 1.03 eV for predicting no change, but among the metal oxides alone it was hardly better than predicting no change. Barriers for electrons failed the same check (1.6 eV off, no better than no change), and oxynitrides, the interface's own dipole and the other properties are unchecked.", "properties": {"barrier for holes": {"bar": "missed, with an error in a change of 0.63 eV, where 0.5 was allowed and predicting no change gives 1.03", "least_change_taken_as_resolved": "0.65 eV"}}, "failed": {"barrier for electrons": "an error in a change of 1.63 eV, against a bar of 0.50 and 1.60 for predicting no change"}}, "known_limit": "Against 12 measured cases on GaN and SiC, ten of this method's conduction edges were within about 0.8 eV, as often high as low. MgO's was about 3 eV too low, and that of an oxide of Al and Ti 1.5 eV too high. So a change in the barrier for electrons between insulators was no better than predicting none.", "caveats": ["By our own rule, a cell is partly crystallised if its cations' strongest Bragg peak is over half a perfect crystal's. Glassy ones have 0.15 to 0.4 of it, and some lie between.", "The hybrid's gaps of these glasses can miss those of real films by about 2 eV either way. Silica's is 9.9 eV against a measured 8.9 (Afanas'ev and Stesmans, 2000), and MgO's barriers on GaN are 2.3 eV for holes and 0.1 for electrons, against a measured 1.2 and 2.8 (Supardan and colleagues, 2019)."], "against_photoemission": "This very pair wasn't compared. In the check's Ga₂O₃ on GaN, the insulator's conduction edge over the channel's valence edge is 0.38 eV below one group's measured value, and the barrier for holes is within 0.1 eV of one group's measured value. This design may miss by another amount.", "quench_ps": 14.1, "partly_crystallised": false, "strongest_bragg_peak_of_the_cations": 0.196, "barriers_ev": {"electrons": 1.212, "holes": 1.28}, "r2scan_gap_at_one_k_point_ev": 2.105, "largest_force_left_ev_angstrom": 0.047, "structure_from_learned_potential": {"lattice_angstrom": [[9.567, 5.524, 0.0], [-9.567, 5.524, 0.0], [0.0, 0.0, 47.69]], "sites_fractional": [["Ga", 0.9987, 0.5028, 0.5884], ["Ga", 0.1746, 0.8382, 0.5854], ["Ga", 0.0024, 0.9994, 0.5879], ["Ga", 0.172, 0.3424, 0.5901], ["Ga", 0.3378, 0.6717, 0.587], ["Ga", 0.3381, 0.1678, 0.5876], ["Ga", 0.4992, 0.4961, 0.5882], ["Ga", 0.6657, 0.838, 0.5899], ["Ga", 0.5028, 0.0031, 0.5867], ["Ga", 0.6742, 0.3393, 0.5867], ["Ga", 0.8409, 0.6722, 0.5888], ["Ga", 0.84, 0.1692, 0.5872], ["N", 0.168, 0.666, 0.5749], ["N", 0.3387, 0.0048, 0.5726], ["N", 0.1687, 0.1716, 0.5769], ["N", 0.3369, 0.5031, 0.5746], ["N", 0.504, 0.8362, 0.5737], ["N", 0.5049, 0.335, 0.574], ["N", 0.669, 0.6693, 0.5778], ["N", 0.8349, 0.9989, 0.5749], ["N", 0.6736, 0.1715, 0.5751], ["N", 0.8371, 0.507, 0.5738], ["N", 0.0034, 0.8354, 0.5741], ["N", 0.0055, 0.3388, 0.5749], ["Ga", 0.1665, 0.6658, 0.5338], ["Ga", 0.3343, 0.0008, 0.5328], ["Ga", 0.167, 0.1677, 0.5347], ["Ga", 0.3332, 0.4998, 0.5339], ["Ga", 0.5008, 0.8336, 0.5334], ["Ga", 0.5004, 0.3333, 0.5336], ["Ga", 0.6668, 0.667, 0.5349], ["Ga", 0.833, 0.9993, 0.534], ["Ga", 0.6677, 0.1674, 0.5338], ["Ga", 0.8342, 0.5013, 0.5334], ["Ga", 0.9999, 0.8334, 0.5335], ["Ga", 0.0014, 0.3345, 0.5341], ["N", 0.0, 0.5, 0.5205], ["N", 0.1667, 0.8333, 0.5205], ["N", 0.0, 0.0, 0.5205], ["N", 0.1667, 0.3333, 0.5205], ["N", 0.3333, 0.6667, 0.5205], ["N", 0.3333, 0.1667, 0.5205], ["N", 0.5, 0.5, 0.5205], ["N", 0.6667, 0.8333, 0.5205], ["N", 0.5, 0.0, 0.5205], ["N", 0.6667, 0.3333, 0.5205], ["N", 0.8333, 0.6667, 0.5205], ["N", 0.8333, 0.1667, 0.5205], ["Ga", 0.0, 0.5, 0.4794], ["Ga", 0.1667, 0.8333, 0.4794], ["Ga", 0.0, 0.0, 0.4794], ["Ga", 0.1667, 0.3333, 0.4794], ["Ga", 0.3333, 0.6667, 0.4794], ["Ga", 0.3333, 0.1667, 0.4794], ["Ga", 0.5, 0.5, 0.4794], ["Ga", 0.6667, 0.8333, 0.4794], ["Ga", 0.5, 0.0, 0.4794], ["Ga", 0.6667, 0.3333, 0.4794], ["Ga", 0.8333, 0.6667, 0.4794], ["Ga", 0.8333, 0.1667, 0.4794], ["N", 0.1667, 0.6667, 0.466], ["N", 0.3333, 1.0, 0.466], ["N", 0.1667, 0.1667, 0.466], ["N", 0.3333, 0.5, 0.466], ["N", 0.5, 0.8333, 0.466], ["N", 0.5, 0.3333, 0.466], ["N", 0.6667, 0.6667, 0.466], ["N", 0.8333, 1.0, 0.466], ["N", 0.6667, 0.1667, 0.466], ["N", 0.8333, 0.5, 0.466], ["N", 0.0, 0.8333, 0.466], ["N", 1.0, 0.3333, 0.466], ["Ga", 0.1667, 0.6667, 0.425], ["Ga", 0.3333, 1.0, 0.425], ["Ga", 0.1667, 0.1667, 0.425], ["Ga", 0.3333, 0.5, 0.425], ["Ga", 0.5, 0.8333, 0.425], ["Ga", 0.5, 0.3333, 0.425], ["Ga", 0.6667, 0.6667, 0.425], ["Ga", 0.8333, 1.0, 0.425], ["Ga", 0.6667, 0.1667, 0.425], ["Ga", 0.8333, 0.5, 0.425], ["Ga", 0.0, 0.8333, 0.425], ["Ga", 1.0, 0.3333, 0.425], ["N", 0.0, 0.5, 0.4115], ["N", 0.1667, 0.8333, 0.4115], ["N", 0.0, 0.0, 0.4115], ["N", 0.1667, 0.3333, 0.4115], ["N", 0.3333, 0.6667, 0.4115], ["N", 0.3333, 0.1667, 0.4115], ["N", 0.5, 0.5, 0.4115], ["N", 0.6667, 0.8333, 0.4115], ["N", 0.5, 0.0, 0.4115], ["N", 0.6667, 0.3333, 0.4115], ["N", 0.8333, 0.6667, 0.4115], ["N", 0.8333, 0.1667, 0.4115], ["Ga", 0.0, 0.5, 0.3705], ["Ga", 0.1667, 0.8333, 0.3705], ["Ga", 0.0, 0.0, 0.3705], ["Ga", 0.1667, 0.3333, 0.3705], ["Ga", 0.3333, 0.6667, 0.3705], ["Ga", 0.3333, 0.1667, 0.3705], ["Ga", 0.5, 0.5, 0.3705], ["Ga", 0.6667, 0.8333, 0.3705], ["Ga", 0.5, 0.0, 0.3705], ["Ga", 0.6667, 0.3333, 0.3705], ["Ga", 0.8333, 0.6667, 0.3705], ["Ga", 0.8333, 0.1667, 0.3705], ["N", 0.1667, 0.6667, 0.3571], ["N", 0.3333, 1.0, 0.3571], ["N", 0.1667, 0.1667, 0.3571], ["N", 0.3333, 0.5, 0.3571], ["N", 0.5, 0.8333, 0.3571], ["N", 0.5, 0.3333, 0.3571], ["N", 0.6667, 0.6667, 0.3571], ["N", 0.8333, 1.0, 0.3571], ["N", 0.6667, 0.1667, 0.3571], ["N", 0.8333, 0.5, 0.3571], ["N", 0.0, 0.8333, 0.3571], ["N", 1.0, 0.3333, 0.3571], ["H", 0.3333, 1.0, 0.3357], ["H", 0.1667, 0.1667, 0.3357], ["H", 0.3333, 0.5, 0.3357], ["H", 0.5, 0.8333, 0.3357], ["H", 0.6667, 0.6667, 0.3357], ["H", 0.6667, 0.1667, 0.3357], ["H", 0.8333, 0.5, 0.3357], ["H", 0.0, 0.8333, 0.3357], ["H", 1.0, 0.3333, 0.3357], ["Ga", 0.9958, 0.4967, 0.001], ["Ga", 0.1603, 0.827, 0.9976], ["Ga", 0.9902, 0.9902, 0.9972], ["Ga", 0.1592, 0.3301, 0.0001], ["Ga", 0.3332, 0.6634, 0.0007], ["Ga", 0.318, 0.1514, 0.9977], ["Ga", 0.4918, 0.4935, 0.9986], ["Ga", 0.6701, 0.8327, 0.0045], ["Ga", 0.4938, 0.9924, 0.0017], ["Ga", 0.6578, 0.3295, 0.0022], ["Ga", 0.8294, 0.6638, 0.9992], ["Ga", 0.8248, 0.1652, 0.0022], ["N", 0.1658, 0.6637, 0.0131], ["N", 0.3263, 0.9904, 0.0133], ["N", 0.1546, 0.1606, 0.0122], ["N", 0.3287, 0.4948, 0.0133], ["N", 0.5004, 0.829, 0.0144], ["N", 0.4858, 0.3246, 0.0129], ["N", 0.6611, 0.6609, 0.0128], ["N", 0.831, 0.0019, 0.0143], ["N", 0.6577, 0.1625, 0.0147], ["N", 0.8279, 0.496, 0.0141], ["N", 0.9966, 0.8288, 0.0128], ["N", 0.9941, 0.3298, 0.0142], ["Ga", 0.1666, 0.6671, 0.0541], ["Ga", 0.3317, 0.9989, 0.054], ["Ga", 0.1649, 0.1655, 0.0534], ["Ga", 0.333, 0.4991, 0.0542], ["Ga", 0.4995, 0.8328, 0.0553], ["Ga", 0.497, 0.3316, 0.0539], ["Ga", 0.6661, 0.6646, 0.0545], ["Ga", 0.8346, 0.0011, 0.0551], ["Ga", 0.6655, 0.1663, 0.0551], ["Ga", 0.833, 0.4997, 0.0546], ["Ga", 0.0003, 0.8333, 0.0537], ["Ga", 1.0, 0.3334, 0.0548], ["N", 0.0, 0.5, 0.0679], ["N", 0.1667, 0.8333, 0.0679], ["N", 0.0, 0.0, 0.0679], ["N", 0.1667, 0.3333, 0.0679], ["N", 0.3333, 0.6667, 0.0679], ["N", 0.3333, 0.1667, 0.0679], ["N", 0.5, 0.5, 0.0679], ["N", 0.6667, 0.8333, 0.0679], ["N", 0.5, 0.0, 0.0679], ["N", 0.6667, 0.3333, 0.0679], ["N", 0.8333, 0.6667, 0.0679], ["N", 0.8333, 0.1667, 0.0679], ["Ga", 0.0, 0.5, 0.1089], ["Ga", 0.1667, 0.8333, 0.1089], ["Ga", 0.0, 0.0, 0.1089], ["Ga", 0.1667, 0.3333, 0.1089], ["Ga", 0.3333, 0.6667, 0.1089], ["Ga", 0.3333, 0.1667, 0.1089], ["Ga", 0.5, 0.5, 0.1089], ["Ga", 0.6667, 0.8333, 0.1089], ["Ga", 0.5, 0.0, 0.1089], ["Ga", 0.6667, 0.3333, 0.1089], ["Ga", 0.8333, 0.6667, 0.1089], ["Ga", 0.8333, 0.1667, 0.1089], ["N", 0.1667, 0.6667, 0.1223], ["N", 0.3333, 1.0, 0.1223], ["N", 0.1667, 0.1667, 0.1223], ["N", 0.3333, 0.5, 0.1223], ["N", 0.5, 0.8333, 0.1223], ["N", 0.5, 0.3333, 0.1223], ["N", 0.6667, 0.6667, 0.1223], ["N", 0.8333, 1.0, 0.1223], ["N", 0.6667, 0.1667, 0.1223], ["N", 0.8333, 0.5, 0.1223], ["N", 0.0, 0.8333, 0.1223], ["N", 1.0, 0.3333, 0.1223], ["Ga", 0.1667, 0.6667, 0.1634], ["Ga", 0.3333, 1.0, 0.1634], ["Ga", 0.1667, 0.1667, 0.1634], ["Ga", 0.3333, 0.5, 0.1634], ["Ga", 0.5, 0.8333, 0.1634], ["Ga", 0.5, 0.3333, 0.1634], ["Ga", 0.6667, 0.6667, 0.1634], ["Ga", 0.8333, 1.0, 0.1634], ["Ga", 0.6667, 0.1667, 0.1634], ["Ga", 0.8333, 0.5, 0.1634], ["Ga", 0.0, 0.8333, 0.1634], ["Ga", 1.0, 0.3333, 0.1634], ["N", 0.0, 0.5, 0.1768], ["N", 0.1667, 0.8333, 0.1768], ["N", 0.0, 0.0, 0.1768], ["N", 0.1667, 0.3333, 0.1768], ["N", 0.3333, 0.6667, 0.1768], ["N", 0.3333, 0.1667, 0.1768], ["N", 0.5, 0.5, 0.1768], ["N", 0.6667, 0.8333, 0.1768], ["N", 0.5, 0.0, 0.1768], ["N", 0.6667, 0.3333, 0.1768], ["N", 0.8333, 0.6667, 0.1768], ["N", 0.8333, 0.1667, 0.1768], ["Ga", 0.0, 0.5, 0.2178], ["Ga", 0.1667, 0.8333, 0.2178], ["Ga", 0.0, 0.0, 0.2178], ["Ga", 0.1667, 0.3333, 0.2178], ["Ga", 0.3333, 0.6667, 0.2178], ["Ga", 0.3333, 0.1667, 0.2178], ["Ga", 0.5, 0.5, 0.2178], ["Ga", 0.6667, 0.8333, 0.2178], ["Ga", 0.5, 0.0, 0.2178], ["Ga", 0.6667, 0.3333, 0.2178], ["Ga", 0.8333, 0.6667, 0.2178], ["Ga", 0.8333, 0.1667, 0.2178], ["N", 0.1667, 0.6667, 0.2313], ["N", 0.3333, 1.0, 0.2313], ["N", 0.1667, 0.1667, 0.2313], ["N", 0.3333, 0.5, 0.2313], ["N", 0.5, 0.8333, 0.2313], ["N", 0.5, 0.3333, 0.2313], ["N", 0.6667, 0.6667, 0.2313], ["N", 0.8333, 1.0, 0.2313], ["N", 0.6667, 0.1667, 0.2313], ["N", 0.8333, 0.5, 0.2313], ["N", 0.0, 0.8333, 0.2313], ["N", 1.0, 0.3333, 0.2313], ["H", 0.3333, 1.0, 0.2526], ["H", 0.1667, 0.1667, 0.2526], ["H", 0.3333, 0.5, 0.2526], ["H", 0.5, 0.8333, 0.2526], ["H", 0.6667, 0.6667, 0.2526], ["H", 0.6667, 0.1667, 0.2526], ["H", 0.8333, 0.5, 0.2526], ["H", 0.0, 0.8333, 0.2526], ["H", 1.0, 0.3333, 0.2526], ["O", 0.9349, 0.2902, 0.9102], ["O", 0.6569, 0.5002, 0.6622], ["O", 0.0735, 0.6685, 0.9032], ["O", 0.9285, 0.1846, 0.7256], ["Ga", 0.0052, 0.0706, 0.8235], ["O", 0.1837, 0.7063, 0.7062], ["Ga", 0.2628, 0.8904, 0.7005], ["O", 0.9926, 0.4878, 0.9622], ["O", 0.7562, 0.3829, 0.8708], ["O", 0.8787, 0.6718, 0.6288], ["O", 0.4005, 0.0175, 0.8609], ["O", 0.8032, 0.3354, 0.7978], ["Ga", 0.9994, 0.774, 0.8865], ["Ga", 0.4279, 0.4264, 0.8881], ["O", 0.4967, 0.6167, 0.8875], ["Ga", 0.5093, 0.3255, 0.6447], ["O", 0.3646, 0.166, 0.6251], ["Ga", 0.2776, 0.096, 0.8656], ["O", 0.5314, 0.876, 0.9107], ["O", 0.3686, 0.6813, 0.6252], ["O", 0.8112, 0.6192, 0.9619], ["O", 0.6247, 0.3071, 0.9636], ["O", 0.1371, 0.7853, 0.9592], ["O", 0.187, 0.9561, 0.7321], ["Ga", 0.6234, 0.801, 0.8926], ["O", 0.3805, 0.3618, 0.7988], ["O", 0.1272, 0.8813, 0.8608], ["Ga", 0.6473, 0.4702, 0.9449], ["O", 0.488, 0.1833, 0.6685], ["O", 0.5708, 0.1729, 0.769], ["Ga", 0.2633, 0.843, 0.8474], ["Ga", 0.5022, 0.0101, 0.8919], ["O", 0.9951, 0.2399, 0.8281], ["O", 0.4376, 0.0264, 0.719], ["Si", 0.6363, 0.2026, 0.8011], ["Ga", 0.4431, 0.5496, 0.7854], ["O", 0.8941, 0.5339, 0.6737], ["O", 0.6363, 0.6965, 0.7809], ["O", 0.6963, 0.0817, 0.8709], ["O", 0.0099, 0.8624, 0.9219], ["O", 0.973, 0.9566, 0.6267], ["O", 0.1246, 0.4627, 0.7251], ["O", 0.0718, 0.4702, 0.8712], ["O", 0.063, 0.0765, 0.7852], ["O", 0.7811, 0.8615, 0.912], ["Ga", 0.3602, 0.5287, 0.6435], ["Ga", 0.3583, 0.0119, 0.6464], ["O", 0.7198, 0.4978, 0.7692], ["O", 0.7216, 0.6181, 0.7158], ["Ga", 0.6145, 0.3355, 0.7506], ["O", 0.576, 0.8162, 0.8534], ["O", 0.5963, 0.451, 0.9064], ["O", 0.4246, 0.2943, 0.8637], ["O", 0.8861, 0.1715, 0.6247], ["Ga", 0.7847, 0.2533, 0.8895], ["Si", 0.9075, 0.9267, 0.9337], ["Ga", 0.0816, 0.9396, 0.7632], ["O", 0.6679, 0.8727, 0.6292], ["O", 0.9506, 0.4724, 0.6263], ["O", 0.4505, 0.4451, 0.6257], ["O", 0.1913, 0.8627, 0.6228], ["Ga", 0.3874, 0.8071, 0.9373], ["Ga", 0.9973, 0.3492, 0.6425], ["O", 0.3331, 0.9168, 0.9177], ["O", 0.4894, 0.6523, 0.6694], ["Si", 0.214, 0.6574, 0.7943], ["Ga", 0.976, 0.6263, 0.9426], ["Ga", 0.0504, 0.8562, 0.6438], ["Ga", 0.8264, 0.5171, 0.7087], ["Ga", 0.975, 0.3419, 0.8003], ["O", 0.2727, 0.0336, 0.782], ["O", 0.2556, 0.6023, 0.9177], ["O", 0.3816, 0.6746, 0.9628], ["Ga", 0.4948, 0.3832, 0.83], ["O", 0.2903, 0.3669, 0.915], ["O", 0.7089, 0.1063, 0.6895], ["O", 0.4903, 0.4898, 0.9594], ["O", 0.4205, 0.4065, 0.6974], ["O", 0.6451, 0.0688, 0.8107], ["Ga", 0.8448, 0.0028, 0.6428], ["O", 0.0619, 0.321, 0.7714], ["O", 0.3029, 0.4448, 0.8547], ["O", 0.6828, 0.3337, 0.7159], ["O", 0.8108, 0.1845, 0.9637], ["O", 0.5559, 0.5785, 0.8295], ["O", 0.0042, 0.0949, 0.9347], ["Ga", 0.3184, 0.4997, 0.9424], ["Ga", 0.1128, 0.338, 0.8599], ["Ga", 0.5824, 0.1565, 0.6968], ["O", 0.2071, 0.6762, 0.7608], ["O", 0.1973, 0.2729, 0.7318], ["O", 0.2903, 0.7121, 0.867], ["Ga", 0.8639, 0.5342, 0.7961], ["O", 0.5625, 0.2715, 0.8183], ["O", 0.3279, 0.6074, 0.8029], ["Ga", 0.7435, 0.6684, 0.7539], ["O", 0.6182, 0.1724, 0.9123], ["O", 0.2525, 0.7969, 0.8111], ["O", 0.3957, 0.8945, 0.6709], ["O", 0.5067, 0.9818, 0.9633], ["Ga", 0.5792, 0.5711, 0.688], ["O", 0.9164, 0.7854, 0.7668], ["O", 0.972, 0.305, 0.6782], ["O", 0.4251, 0.27, 0.7431], ["O", 0.1774, 0.3945, 0.6291], ["O", 0.9532, 0.559, 0.7367], ["O", 0.0702, 0.1718, 0.8747], ["O", 0.0461, 0.5385, 0.8025], ["Si", 0.807, 0.5155, 0.6453], ["Si", 0.7519, 0.4942, 0.8917], ["Ga", 0.6934, 0.9911, 0.8386], ["O", 0.6872, 0.3796, 0.6252], ["Ga", 0.9758, 0.3234, 0.9462], ["O", 0.8187, 0.651, 0.8793], ["Ga", 0.2122, 0.9642, 0.9343], ["O", 0.2438, 0.096, 0.9038], ["O", 0.4943, 0.9896, 0.6242], ["O", 0.8867, 0.0293, 0.6791], ["Ga", 0.4236, 0.6326, 0.8509], ["Si", 0.0739, 0.31, 0.7383], ["O", 0.8472, 0.6489, 0.8198], ["O", 0.4293, 0.5113, 0.7476], ["Si", 0.365, 0.3693, 0.7293], ["O", 0.8678, 0.8915, 0.9671], ["Ga", 0.3662, 0.0713, 0.7488], ["Ga", 0.253, 0.1758, 0.7965], ["Si", 0.1695, 0.6049, 0.8901], ["Ga", 0.7358, 0.7247, 0.8158], ["Si", 0.8719, 0.1558, 0.6933], ["Ga", 0.4907, 0.841, 0.6468], ["O", 0.2342, 0.0747, 0.9644], ["O", 0.1891, 0.1151, 0.8328], ["O", 0.821, 0.9248, 0.8271], ["O", 0.1527, 0.3652, 0.9617], ["Ga", 0.6383, 0.155, 0.9493], ["O", 0.1813, 0.944, 0.6714], ["Ga", 0.1414, 0.1855, 0.9095], ["Si", 0.1173, 0.603, 0.7319], ["O", 0.8211, 0.4889, 0.9217]]}, "structure_after_r2scan": {"lattice_angstrom": [[9.567, 5.524, 0.0], [-9.567, 5.524, 0.0], [0.0, 0.0, 47.69]], "sites_fractional": [["Ga", 0.9999, 0.5038, 0.5886], ["Ga", 0.1761, 0.8396, 0.5857], ["Ga", 0.0037, 0.0006, 0.5882], ["Ga", 0.1732, 0.3437, 0.5903], ["Ga", 0.3394, 0.6729, 0.5872], ["Ga", 0.3397, 0.1689, 0.5879], ["Ga", 0.5007, 0.4972, 0.5884], ["Ga", 0.6673, 0.8394, 0.5902], ["Ga", 0.5043, 0.0044, 0.587], ["Ga", 0.6757, 0.341, 0.587], ["Ga", 0.8424, 0.6732, 0.589], ["Ga", 0.8413, 0.1704, 0.5875], ["N", 0.1694, 0.6673, 0.5751], ["N", 0.3402, 0.006, 0.5727], ["N", 0.1702, 0.1728, 0.577], ["N", 0.3382, 0.5041, 0.5747], ["N", 0.5057, 0.8378, 0.5739], ["N", 0.5063, 0.3363, 0.5742], ["N", 0.6705, 0.6706, 0.5779], ["N", 0.8364, 0.0002, 0.5751], ["N", 0.6752, 0.1732, 0.5753], ["N", 0.8385, 0.5083, 0.5739], ["N", 0.0047, 0.8366, 0.5742], ["N", 0.0067, 0.3398, 0.575], ["Ga", 0.1667, 0.666, 0.534], ["Ga", 0.3345, 0.0011, 0.533], ["Ga", 0.1671, 0.168, 0.5348], ["Ga", 0.3335, 0.5, 0.534], ["Ga", 0.5011, 0.8339, 0.5336], ["Ga", 0.5007, 0.3336, 0.5337], ["Ga", 0.6672, 0.6675, 0.5351], ["Ga", 0.8332, 0.9994, 0.5341], ["Ga", 0.6678, 0.1676, 0.534], ["Ga", 0.8343, 0.5014, 0.5335], ["Ga", 0.0001, 0.8335, 0.5336], ["Ga", 0.0015, 0.3346, 0.5342], ["N", 0.0, 0.5, 0.5205], ["N", 0.1667, 0.8333, 0.5205], ["N", 0.0, 0.0, 0.5205], ["N", 0.1667, 0.3333, 0.5205], ["N", 0.3333, 0.6667, 0.5205], ["N", 0.3333, 0.1667, 0.5205], ["N", 0.5, 0.5, 0.5205], ["N", 0.6667, 0.8333, 0.5205], ["N", 0.5, 0.0, 0.5205], ["N", 0.6667, 0.3333, 0.5205], ["N", 0.8333, 0.6667, 0.5205], ["N", 0.8333, 0.1667, 0.5205], ["Ga", 0.0, 0.5, 0.4794], ["Ga", 0.1667, 0.8333, 0.4794], ["Ga", 0.0, 0.0, 0.4794], ["Ga", 0.1667, 0.3333, 0.4794], ["Ga", 0.3333, 0.6667, 0.4794], ["Ga", 0.3333, 0.1667, 0.4794], ["Ga", 0.5, 0.5, 0.4794], ["Ga", 0.6667, 0.8333, 0.4794], ["Ga", 0.5, 0.0, 0.4794], ["Ga", 0.6667, 0.3333, 0.4794], ["Ga", 0.8333, 0.6667, 0.4794], ["Ga", 0.8333, 0.1667, 0.4794], ["N", 0.1667, 0.6667, 0.466], ["N", 0.3333, 1.0, 0.466], ["N", 0.1667, 0.1667, 0.466], ["N", 0.3333, 0.5, 0.466], ["N", 0.5, 0.8333, 0.466], ["N", 0.5, 0.3333, 0.466], ["N", 0.6667, 0.6667, 0.466], ["N", 0.8333, 1.0, 0.466], ["N", 0.6667, 0.1667, 0.466], ["N", 0.8333, 0.5, 0.466], ["N", 0.0, 0.8333, 0.466], ["N", 1.0, 0.3333, 0.466], ["Ga", 0.1667, 0.6667, 0.425], ["Ga", 0.3333, 1.0, 0.425], ["Ga", 0.1667, 0.1667, 0.425], ["Ga", 0.3333, 0.5, 0.425], ["Ga", 0.5, 0.8333, 0.425], ["Ga", 0.5, 0.3333, 0.425], ["Ga", 0.6667, 0.6667, 0.425], ["Ga", 0.8333, 1.0, 0.425], ["Ga", 0.6667, 0.1667, 0.425], ["Ga", 0.8333, 0.5, 0.425], ["Ga", 0.0, 0.8333, 0.425], ["Ga", 1.0, 0.3333, 0.425], ["N", 0.0, 0.5, 0.4115], ["N", 0.1667, 0.8333, 0.4115], ["N", 0.0, 0.0, 0.4115], ["N", 0.1667, 0.3333, 0.4115], ["N", 0.3333, 0.6667, 0.4115], ["N", 0.3333, 0.1667, 0.4115], ["N", 0.5, 0.5, 0.4115], ["N", 0.6667, 0.8333, 0.4115], ["N", 0.5, 0.0, 0.4115], ["N", 0.6667, 0.3333, 0.4115], ["N", 0.8333, 0.6667, 0.4115], ["N", 0.8333, 0.1667, 0.4115], ["Ga", 0.0, 0.5, 0.3705], ["Ga", 0.1667, 0.8333, 0.3705], ["Ga", 0.0, 0.0, 0.3705], ["Ga", 0.1667, 0.3333, 0.3705], ["Ga", 0.3333, 0.6667, 0.3705], ["Ga", 0.3333, 0.1667, 0.3705], ["Ga", 0.5, 0.5, 0.3705], ["Ga", 0.6667, 0.8333, 0.3705], ["Ga", 0.5, 0.0, 0.3705], ["Ga", 0.6667, 0.3333, 0.3705], ["Ga", 0.8333, 0.6667, 0.3705], ["Ga", 0.8333, 0.1667, 0.3705], ["N", 0.1667, 0.6667, 0.3571], ["N", 0.3333, 1.0, 0.3571], ["N", 0.1667, 0.1667, 0.3571], ["N", 0.3333, 0.5, 0.3571], ["N", 0.5, 0.8333, 0.3571], ["N", 0.5, 0.3333, 0.3571], ["N", 0.6667, 0.6667, 0.3571], ["N", 0.8333, 1.0, 0.3571], ["N", 0.6667, 0.1667, 0.3571], ["N", 0.8333, 0.5, 0.3571], ["N", 0.0, 0.8333, 0.3571], ["N", 1.0, 0.3333, 0.3571], ["H", 0.3333, 1.0, 0.3357], ["H", 0.1667, 0.1667, 0.3357], ["H", 0.3333, 0.5, 0.3357], ["H", 0.5, 0.8333, 0.3357], ["H", 0.6667, 0.6667, 0.3357], ["H", 0.6667, 0.1667, 0.3357], ["H", 0.8333, 0.5, 0.3357], ["H", 0.0, 0.8333, 0.3357], ["H", 1.0, 0.3333, 0.3357], ["Ga", 0.9958, 0.4975, 0.0009], ["Ga", 0.1602, 0.8276, 0.9977], ["Ga", 0.9892, 0.9899, 0.9974], ["Ga", 0.1592, 0.3305, 0.0], ["Ga", 0.3336, 0.6639, 0.0005], ["Ga", 0.3177, 0.1515, 0.9975], ["Ga", 0.4917, 0.4938, 0.9985], ["Ga", 0.6711, 0.8332, 0.0034], ["Ga", 0.4941, 0.9925, 0.0016], ["Ga", 0.6576, 0.3296, 0.002], ["Ga", 0.8286, 0.6637, 0.9993], ["Ga", 0.825, 0.1658, 0.0022], ["N", 0.1662, 0.6642, 0.013], ["N", 0.3266, 0.991, 0.0133], ["N", 0.1547, 0.1609, 0.0121], ["N", 0.3287, 0.4953, 0.0132], ["N", 0.5012, 0.8291, 0.0141], ["N", 0.4858, 0.3249, 0.0128], ["N", 0.6608, 0.6614, 0.0128], ["N", 0.8309, 0.0023, 0.0143], ["N", 0.6577, 0.1629, 0.0147], ["N", 0.8277, 0.496, 0.0141], ["N", 0.9961, 0.8288, 0.0128], ["N", 0.9944, 0.3308, 0.0142], ["Ga", 0.1668, 0.6672, 0.054], ["Ga", 0.3317, 0.9989, 0.054], ["Ga", 0.1649, 0.1656, 0.0534], ["Ga", 0.333, 0.4992, 0.0541], ["Ga", 0.4999, 0.833, 0.055], ["Ga", 0.4969, 0.3317, 0.0538], ["Ga", 0.666, 0.6649, 0.0544], ["Ga", 0.8344, 0.0011, 0.055], ["Ga", 0.6654, 0.1664, 0.0551], ["Ga", 0.8329, 0.4997, 0.0545], ["Ga", 0.0002, 0.8331, 0.0537], ["Ga", 0.0, 0.3336, 0.0547], ["N", 0.0, 0.5, 0.0679], ["N", 0.1667, 0.8333, 0.0679], ["N", 0.0, 0.0, 0.0679], ["N", 0.1667, 0.3333, 0.0679], ["N", 0.3333, 0.6667, 0.0679], ["N", 0.3333, 0.1667, 0.0679], ["N", 0.5, 0.5, 0.0679], ["N", 0.6667, 0.8333, 0.0679], ["N", 0.5, 0.0, 0.0679], ["N", 0.6667, 0.3333, 0.0679], ["N", 0.8333, 0.6667, 0.0679], ["N", 0.8333, 0.1667, 0.0679], ["Ga", 0.0, 0.5, 0.1089], ["Ga", 0.1667, 0.8333, 0.1089], ["Ga", 0.0, 0.0, 0.1089], ["Ga", 0.1667, 0.3333, 0.1089], ["Ga", 0.3333, 0.6667, 0.1089], ["Ga", 0.3333, 0.1667, 0.1089], ["Ga", 0.5, 0.5, 0.1089], ["Ga", 0.6667, 0.8333, 0.1089], ["Ga", 0.5, 0.0, 0.1089], ["Ga", 0.6667, 0.3333, 0.1089], ["Ga", 0.8333, 0.6667, 0.1089], ["Ga", 0.8333, 0.1667, 0.1089], ["N", 0.1667, 0.6667, 0.1223], ["N", 0.3333, 1.0, 0.1223], ["N", 0.1667, 0.1667, 0.1223], ["N", 0.3333, 0.5, 0.1223], ["N", 0.5, 0.8333, 0.1223], ["N", 0.5, 0.3333, 0.1223], ["N", 0.6667, 0.6667, 0.1223], ["N", 0.8333, 1.0, 0.1223], ["N", 0.6667, 0.1667, 0.1223], ["N", 0.8333, 0.5, 0.1223], ["N", 0.0, 0.8333, 0.1223], ["N", 1.0, 0.3333, 0.1223], ["Ga", 0.1667, 0.6667, 0.1634], ["Ga", 0.3333, 1.0, 0.1634], ["Ga", 0.1667, 0.1667, 0.1634], ["Ga", 0.3333, 0.5, 0.1634], ["Ga", 0.5, 0.8333, 0.1634], ["Ga", 0.5, 0.3333, 0.1634], ["Ga", 0.6667, 0.6667, 0.1634], ["Ga", 0.8333, 1.0, 0.1634], ["Ga", 0.6667, 0.1667, 0.1634], ["Ga", 0.8333, 0.5, 0.1634], ["Ga", 0.0, 0.8333, 0.1634], ["Ga", 1.0, 0.3333, 0.1634], ["N", 0.0, 0.5, 0.1768], ["N", 0.1667, 0.8333, 0.1768], ["N", 0.0, 0.0, 0.1768], ["N", 0.1667, 0.3333, 0.1768], ["N", 0.3333, 0.6667, 0.1768], ["N", 0.3333, 0.1667, 0.1768], ["N", 0.5, 0.5, 0.1768], ["N", 0.6667, 0.8333, 0.1768], ["N", 0.5, 0.0, 0.1768], ["N", 0.6667, 0.3333, 0.1768], ["N", 0.8333, 0.6667, 0.1768], ["N", 0.8333, 0.1667, 0.1768], ["Ga", 0.0, 0.5, 0.2178], ["Ga", 0.1667, 0.8333, 0.2178], ["Ga", 0.0, 0.0, 0.2178], ["Ga", 0.1667, 0.3333, 0.2178], ["Ga", 0.3333, 0.6667, 0.2178], ["Ga", 0.3333, 0.1667, 0.2178], ["Ga", 0.5, 0.5, 0.2178], ["Ga", 0.6667, 0.8333, 0.2178], ["Ga", 0.5, 0.0, 0.2178], ["Ga", 0.6667, 0.3333, 0.2178], ["Ga", 0.8333, 0.6667, 0.2178], ["Ga", 0.8333, 0.1667, 0.2178], ["N", 0.1667, 0.6667, 0.2313], ["N", 0.3333, 1.0, 0.2313], ["N", 0.1667, 0.1667, 0.2313], ["N", 0.3333, 0.5, 0.2313], ["N", 0.5, 0.8333, 0.2313], ["N", 0.5, 0.3333, 0.2313], ["N", 0.6667, 0.6667, 0.2313], ["N", 0.8333, 1.0, 0.2313], ["N", 0.6667, 0.1667, 0.2313], ["N", 0.8333, 0.5, 0.2313], ["N", 0.0, 0.8333, 0.2313], ["N", 1.0, 0.3333, 0.2313], ["H", 0.3333, 1.0, 0.2526], ["H", 0.1667, 0.1667, 0.2526], ["H", 0.3333, 0.5, 0.2526], ["H", 0.5, 0.8333, 0.2526], ["H", 0.6667, 0.6667, 0.2526], ["H", 0.6667, 0.1667, 0.2526], ["H", 0.8333, 0.5, 0.2526], ["H", 0.0, 0.8333, 0.2526], ["H", 1.0, 0.3333, 0.2526], ["O", 0.9325, 0.2882, 0.9105], ["O", 0.661, 0.5035, 0.6627], ["O", 0.0718, 0.6674, 0.9031], ["O", 0.9328, 0.1883, 0.7259], ["Ga", 0.0058, 0.0702, 0.8247], ["O", 0.1864, 0.711, 0.7072], ["Ga", 0.2653, 0.8946, 0.7011], ["O", 0.991, 0.4898, 0.9622], ["O", 0.755, 0.3829, 0.8709], ["O", 0.8819, 0.6748, 0.6289], ["O", 0.4001, 0.0148, 0.861], ["O", 0.8081, 0.3368, 0.7971], ["Ga", 0.9972, 0.7716, 0.8862], ["Ga", 0.4239, 0.4238, 0.8878], ["O", 0.4918, 0.6141, 0.8875], ["Ga", 0.5129, 0.3282, 0.6453], ["O", 0.3689, 0.1691, 0.6254], ["Ga", 0.2791, 0.094, 0.8658], ["O", 0.5299, 0.8736, 0.9103], ["O", 0.373, 0.6835, 0.6253], ["O", 0.809, 0.6185, 0.9621], ["O", 0.6241, 0.3067, 0.9635], ["O", 0.1344, 0.7859, 0.9593], ["O", 0.1899, 0.9621, 0.7321], ["Ga", 0.6205, 0.7973, 0.8922], ["O", 0.3847, 0.3608, 0.7994], ["O", 0.1262, 0.8783, 0.8606], ["Ga", 0.6455, 0.4693, 0.9447], ["O", 0.493, 0.1863, 0.6688], ["O", 0.5744, 0.174, 0.769], ["Ga", 0.2624, 0.8407, 0.8474], ["Ga", 0.5027, 0.009, 0.8917], ["O", 0.9954, 0.2393, 0.8277], ["O", 0.4409, 0.0292, 0.7193], ["Si", 0.6419, 0.2033, 0.801], ["Ga", 0.4484, 0.5489, 0.7863], ["O", 0.8989, 0.5402, 0.674], ["O", 0.6409, 0.6965, 0.782], ["O", 0.6963, 0.081, 0.8708], ["O", 0.0054, 0.8578, 0.922], ["O", 0.9758, 0.9596, 0.6271], ["O", 0.1316, 0.4651, 0.7246], ["O", 0.0676, 0.4671, 0.8713], ["O", 0.0626, 0.0757, 0.7861], ["O", 0.775, 0.8558, 0.9127], ["Ga", 0.3644, 0.5316, 0.6438], ["Ga", 0.3609, 0.0144, 0.6468], ["O", 0.7239, 0.4998, 0.7694], ["O", 0.7263, 0.621, 0.7163], ["Ga", 0.6199, 0.3374, 0.7508], ["O", 0.5732, 0.8141, 0.8532], ["O", 0.5933, 0.4499, 0.9062], ["O", 0.425, 0.2919, 0.8639], ["O", 0.8882, 0.1737, 0.625], ["Ga", 0.7837, 0.253, 0.8893], ["Si", 0.9036, 0.9226, 0.9339], ["Ga", 0.0848, 0.9426, 0.7636], ["O", 0.6709, 0.8762, 0.6295], ["O", 0.9536, 0.4745, 0.6266], ["O", 0.4549, 0.4486, 0.6261], ["O", 0.1934, 0.8666, 0.6231], ["Ga", 0.3874, 0.8068, 0.937], ["Ga", 0.0003, 0.3515, 0.6427], ["O", 0.3331, 0.9173, 0.9179], ["O", 0.493, 0.655, 0.6698], ["Si", 0.2196, 0.6572, 0.7947], ["Ga", 0.9736, 0.6279, 0.9424], ["Ga", 0.0525, 0.8583, 0.6442], ["Ga", 0.8326, 0.5205, 0.7093], ["Ga", 0.9789, 0.3423, 0.7996], ["O", 0.2752, 0.0364, 0.7823], ["O", 0.2519, 0.5991, 0.9176], ["O", 0.3799, 0.6741, 0.9626], ["Ga", 0.4999, 0.3807, 0.8304], ["O", 0.287, 0.3629, 0.9149], ["O", 0.7111, 0.1057, 0.6902], ["O", 0.4895, 0.4899, 0.9593], ["O", 0.4256, 0.4104, 0.6977], ["O", 0.652, 0.0699, 0.8104], ["Ga", 0.8478, 0.006, 0.6432], ["O", 0.0718, 0.3261, 0.7713], ["O", 0.2997, 0.4411, 0.855], ["O", 0.6895, 0.3364, 0.7161], ["O", 0.8112, 0.187, 0.9639], ["O", 0.5586, 0.5752, 0.8303], ["O", 0.0019, 0.0907, 0.9346], ["Ga", 0.3156, 0.4982, 0.9419], ["Ga", 0.1096, 0.336, 0.8598], ["Ga", 0.5864, 0.1591, 0.6974], ["O", 0.2143, 0.6736, 0.7612], ["O", 0.2018, 0.2735, 0.7314], ["O", 0.2869, 0.708, 0.8669], ["Ga", 0.8704, 0.5371, 0.7957], ["O", 0.5684, 0.2702, 0.8188], ["O", 0.3345, 0.6089, 0.8043], ["Ga", 0.7478, 0.6712, 0.7546], ["O", 0.6173, 0.1713, 0.9122], ["O", 0.2574, 0.7978, 0.8111], ["O", 0.3967, 0.8956, 0.6712], ["O", 0.508, 0.9818, 0.9633], ["Ga", 0.5837, 0.5745, 0.6886], ["O", 0.9234, 0.7837, 0.7663], ["O", 0.9724, 0.3079, 0.6784], ["O", 0.4308, 0.273, 0.7431], ["O", 0.1804, 0.3972, 0.6293], ["O", 0.9581, 0.5567, 0.7375], ["O", 0.0614, 0.1676, 0.8744], ["O", 0.0517, 0.5391, 0.8028], ["Si", 0.8099, 0.5194, 0.6458], ["Si", 0.7489, 0.4938, 0.8917], ["Ga", 0.694, 0.9891, 0.8387], ["O", 0.6905, 0.3835, 0.6255], ["Ga", 0.9752, 0.3265, 0.9461], ["O", 0.8155, 0.6506, 0.8791], ["Ga", 0.2102, 0.963, 0.9342], ["O", 0.2387, 0.0923, 0.9036], ["O", 0.4962, 0.9913, 0.6245], ["O", 0.8921, 0.0333, 0.6794], ["Ga", 0.4195, 0.6295, 0.8505], ["Si", 0.0803, 0.3127, 0.7381], ["O", 0.8514, 0.6488, 0.8199], ["O", 0.4321, 0.5116, 0.7484], ["Si", 0.3697, 0.3715, 0.7296], ["O", 0.8645, 0.8897, 0.9674], ["Ga", 0.3695, 0.0754, 0.7491], ["Ga", 0.2528, 0.1762, 0.7973], ["Si", 0.1664, 0.6023, 0.89], ["Ga", 0.7377, 0.7224, 0.8171], ["Si", 0.8751, 0.1587, 0.6937], ["Ga", 0.4928, 0.8434, 0.6471], ["O", 0.2342, 0.0743, 0.9643], ["O", 0.1901, 0.1148, 0.8336], ["O", 0.8224, 0.9221, 0.8283], ["O", 0.1511, 0.3659, 0.9618], ["Ga", 0.6384, 0.155, 0.9491], ["O", 0.183, 0.9472, 0.6718], ["Ga", 0.1364, 0.1822, 0.909], ["Si", 0.123, 0.6038, 0.7323], ["O", 0.8188, 0.4901, 0.9216]]}, "definitions": "The barrier for holes is the channel's valence edge less the insulator's, and that for electrons is the insulator's conduction edge less the channel's. By our own rule, the glass's valence edge passes over one filled level for every 20 anions, which in oxides usually puts it 0.2 to 0.7 eV under the highest, and with nitrogen can put it further. Its conduction edge passes over up to as many empty levels that are spread over fewer than ten atoms.", "run_times": ["r²SCAN and HSE06 on the channel's crystal (4 atoms): 11 s on 16 vCPUs (Intel Xeon).", "melt, quench and vibrations of the glass with PET-MAD, 6 runs (117 atoms): 2,373 to 4,207 s each on 4 vCPUs (AMD EPYC).", "r²SCAN relaxation of the glass in the DFT code, 6 runs (117 atoms): 227 to 546 s each on 16 vCPUs (AMD EPYC, Intel Xeon).", "levels of the glass in the DFT code, once with HSE06 and twice with dielectric-dependent PBE0, 6 runs (117 atoms): 322 to 567 s each on 16 vCPUs (AMD EPYC).", "melt and quench of the insulator on the channel with PET-MAD, 10 runs (307 atoms): 1,453 to 2,042 s each on 16 vCPUs (AMD EPYC).", "r²SCAN relaxation of the stack in the DFT code, 10 runs (397 atoms): 385 to 1,086 s each on 16 vCPUs (AMD EPYC, Intel Xeon)."]}